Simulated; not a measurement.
{"property": "hyperfine couplings of a paramagnetic defect, as ESR and ENDOR would see them", "host": "polar orthorhombic HfO₂", "formula": "HfO2", "defect": "Si on a site of Hf next to Ti on a site of Hf", "symbol": "Si_Hf–Ti_Hf", "charge": 1, "spin_S": "1/2", "method": "Every coupling is calculated by DFT, and not measured, in the plane-wave PAW program VASP 6.6.1 (a patched build), with the tensors as in Szász, Hornos, Marsman and Gali (Phys. Rev. B 88, 075202). Each is under its method's name: the screened hybrid HSE06; DD-PBE0, an unscreened hybrid with a share of 1/ε∞ = 0.212 of exact exchange (with ε∞ from r²SCAN in our DFT code); the meta-GGA r²SCAN; or the GGA PBEsol. With less exact exchange a trapped carrier tends to spread further. The cell has 144 sites, on r²SCAN's lattice from our DFT code, with the Γ point alone, a cutoff of 400 eV and the PAW files Hf_sv, O, Si_GW and Ti_sv. The starting structure and the spin came from an earlier search over sites, shapes and spins, in r²SCAN and HSE06 in our DFT code. HSE06 relaxed it at that spin, aiming at forces under 0.05 eV/Å. Each method was then made self-consistent at that one structure and spin, from HSE06's orbitals. The contact term includes VASP's perturbative term for the core's polarisation at O and Ti, which VASP finds with a GGA's potential in every method. It leaves out the frozen core's polarisation at Hf and Si. No quadrupole coupling is given for Hf, as the field gradient there depends too much on the PAW file or on spin–orbit coupling. The calculation is scalar-relativistic, with no spin–orbit coupling, and so has no g shift and no orbital term. It has no vibrations either. Nuclear spins, moments and abundances are from EasySpin's table, after Stone (IAEA INDC(NDS)-0658 and 0650).", "lab_check": "For nuclei other than transition-metal guests' own, the method passed its check against 73 measured couplings of 45 centres: HSE06's median error in a coupling's size was 7%, with 65 within 30%. DD-PBE0's was 7%, r²SCAN's 10% and PBEsol's 19%. HSE06's median error in 16 measured quadrupole couplings' sizes was 8%, and 58 of 71 centres had the point group of their source's model. Signs weren't checked, and many of the measured values were read from abstracts or from others' tables. Another 8 measured centres have no finished calculation.", "known_error": "In tests in HSE06 on a few centres, the largest coupling of the atom with the most spin changed by up to 7% in a cell twice as large (5 centres, in SiC, AlN, Si₃N₄ and HfO₂), by up to 3% with a higher cutoff and finer grids (9 centres), and by under 1% when relaxed further (10). In the first two of those tests, weaker couplings changed by up to 11% and 6%. All of those were at the Γ point. For five more centres in smaller cells of InGaZnO₄, In₂O₃ and ZnO, three of them at a mean-value point, the higher cutoff and finer grids changed none by over 4%. In narrower gaps the spin reaches further, and the errors are larger: for Se⁺ in Si, in PBEsol, 512 sites on a mesh changed the nearest Si's coupling by about 20%, and a weaker one by over a factor of two. Each PAW file was tested on a few small radicals or free ions, against all-electron X2C in PySCF in the same functional, with the coupling's operator by our own code. Each isotope below has VASP's error in a for the worst test with s-like spin, and for the worst with pure p or d spin, whose a comes from polarisation alone, where there was such a test. Those errors are percentages of the all-electron HSE06 value, and a positive one lies on the side away from zero. With p or d spin, much of r²SCAN's and PBEsol's difference from HSE06 in a is this error in the core's treatment, so b and the atoms' spins compare the functionals more fairly. The field gradients weren't tested in that way. Quadrupole couplings of B, Zn, Ga, Ge and In may be somewhat off. Searching 61 defects again, with three times the random moves, found a lower state at 7 of their 183 stable charges (4%).", "definitions": "Couplings are for H = S·A·I, with the state's whole spin S, and include the sign of the isotope's magnetic moment. The isotropic part a is the contact term. The axial part b is half of the dipolar principal value of largest size, so an axial tensor has a + 2b along its axis and a − b across it. At g = 2, 28.0 MHz splits a line by 1 mT. Vzz is the electric field gradient's principal value of largest size, and η is |Vxx − Vyy|/|Vzz|. In the methods other than HSE06, b and Vzz are from the principal values whose axes lie nearest to HSE06's. An atom's spin is the net spin, in electrons, of all the space that is nearer to it than to any other atom, so a vacancy's is shared among its neighbours. The parts by angular momentum are those within its PAW sphere, which misses much of a diffuse orbital and can take in some of a neighbour's. Places are in Å from the defect's middle. They and the axes are in the Cartesian frame of the primitive cell below. A small v is a vacancy.", "notes": ["The search met a lower state, at this charge or another, in which the host had rearranged further or another defect had formed. That state wasn't taken as a start.", "In the search for starts this host's cell held electrons even around isovalent Zr, so a weakly held electron may be partly the host's own."], "structure_in_HSE06": {"in_words": "One Si lies 0.38 Å from a 7-fold site of Hf, with 6 O at 1.77 to 1.86 Å. One Ti lies on a 7-fold site of Hf, with 6 O at 1.84 to 2.24 Å. Those two atoms are 3.47 Å apart.", "atoms_as_element_x_y_z_spin": ["Si -1.24 1.21 0.07 -0.01", "Ti 1.24 -1.21 -0.07 0.00", "O -0.90 0.28 -1.40 0.00", "O -2.62 0.32 0.81 0.00", "O -1.02 2.18 1.59 0.00", "O -0.17 0.01 0.93 0.00", "O -2.19 2.55 -0.77 0.75", "O 0.24 -2.54 -0.86 0.00", "O 0.07 2.29 -0.70 0.21", "O 1.62 -2.05 1.61 0.00", "O 2.84 -2.05 -0.82 0.00", "O 1.94 0.18 -1.35 0.00", "O 2.39 0.27 1.15 0.00"]}, "spin_on_all_atoms_by_element": {"HSE06": {"Hf": -0.01, "O": 1.03, "Si": -0.01, "Ti": 0.0}, "DD-PBE0": {"Hf": -0.01, "O": 1.02, "Si": -0.01, "Ti": 0.0}, "r²SCAN": {"Hf": -0.01, "O": 1.03, "Si": -0.01, "Ti": 0.0}, "PBEsol": {"Hf": -0.01, "O": 1.02, "Si": -0.01, "Ti": 0.0}}, "isotopes": {"²⁹Si": {"I": "1/2", "γ/2π_MHz/T": -8.465, "natural_abundance_percent": 4.6832, "tests_on_radicals": {"with s-like spin": {"all_electron_a_in_HSE06_MHz": -416, "VASP's_error_percent": {"HSE06": 1, "r²SCAN": -5, "PBEsol": 2}}, "with pure p spin": {"all_electron_a_in_HSE06_MHz": -145, "VASP's_error_percent": {"HSE06": 3, "r²SCAN": -15, "PBEsol": 8}}, "VASP's_error_in_b_in_HSE06_percent": -1}}, "⁴⁷Ti": {"I": "5/2", "γ/2π_MHz/T": -2.404, "Q_barn": 0.302, "natural_abundance_percent": 7.44, "tests_on_radicals": {"with pure d spin": {"all_electron_a_in_HSE06_MHz": 54.8, "VASP's_error_percent": {"HSE06": 21, "r²SCAN": -7}}, "with s-like spin": {"all_electron_a_in_HSE06_MHz": -40.1, "VASP's_error_percent": {"HSE06": -18, "r²SCAN": 28, "PBEsol": -20}}, "VASP's_error_in_b_in_HSE06_percent": 6}}, "¹⁷O": {"I": "5/2", "γ/2π_MHz/T": -5.774, "Q_barn": -0.0256, "natural_abundance_percent": 0.038, "tests_on_radicals": {"with s-like spin": {"all_electron_a_in_HSE06_MHz": -275, "VASP's_error_percent": {"HSE06": 3, "r²SCAN": 15, "PBEsol": 6}}, "with pure p spin": {"all_electron_a_in_HSE06_MHz": -58.8, "VASP's_error_percent": {"HSE06": 5, "r²SCAN": 69, "PBEsol": 19}}, "VASP's_error_in_b_in_HSE06_percent": 2}}, "¹⁷⁷Hf": {"I": "7/2", "γ/2π_MHz/T": 1.728, "Q_barn": 3.37, "natural_abundance_percent": 18.6, "tests_on_radicals": {"with pure d spin": "none", "with s-like spin": {"all_electron_a_in_HSE06_MHz": 511, "VASP's_error_percent": {"HSE06": 10, "r²SCAN": 10, "PBEsol": 12}}, "VASP's_error_in_b_in_HSE06_percent": -7}}}, "about_the_shells": "No symmetry was imposed on the runs. The approximate point group has those of the crystal's operations that keep the nearby atoms within 0.07 Å (0.2 Å in a flexible network, if its bonds match), and the main spins and their couplings within 15%, in HSE06 or on a mesh if one was run. Spins and tensors are averaged over it, since the supercell and its k-point often have less symmetry than the defect. Where they split like nuclei by more than that, the group found is too low. A shell is the nuclei of one element that lie about as far from the defect's middle and whose principal values match within about 5% of the largest, by symmetry or by chance. Its values are their mean, and its place, neighbours and axis are those of one of them. Only the defect's own atoms, those with the most spin and the most strongly coupled are given, and none that lies nearly as close to the defect's image in the next cell. The values are for one frozen structure, whose spin can be gathered on fewer atoms than ESR finds. A real centre that hops or tunnels between like distortions shows their average, and one on another of the host's sites may differ.", "approximate_point_group": "C1", "shells": [{"nucleus": "²⁹Si", "count": 1, "role": "the defect's own", "place_Å": "-1.24 1.21 0.07", "from_the_nearest_atom_with_the_most_spin_Å": 1.83, "neighbours": "6 O at 1.77 to 1.86 Å", "spin_on_each_atom": {"HSE06": -0.013, "DD-PBE0": -0.012, "r²SCAN": -0.013, "PBEsol": -0.009}, "spin_in_its_sphere_in_HSE06": {"s": -0.003, "p": -0.007, "d": -0.003}, "isotropic_a_MHz": {"HSE06": 27.3, "DD-PBE0": 26.6, "r²SCAN": 25.8, "PBEsol": 22.9}, "axial_b_MHz": {"HSE06": -0.38, "DD-PBE0": -0.37, "r²SCAN": -0.22, "PBEsol": -0.3}, "principal_values_in_HSE06_MHz": [28.1, 27.3, 26.6]}, {"nucleus": "⁴⁷Ti", "count": 1, "role": "the defect's own", "place_Å": "1.24 -1.21 -0.07", "from_the_nearest_atom_with_the_most_spin_Å": 5.13, "neighbours": "6 O at 1.84 to 2.24 Å", "spin_on_each_atom": {"HSE06": 0.0, "DD-PBE0": 0.0, "r²SCAN": 0.0, "PBEsol": 0.0}, "isotropic_a_MHz": {"HSE06": 0.01, "DD-PBE0": 0.01, "r²SCAN": 0.03, "PBEsol": 0.04}, "core's_part_of_a_in_HSE06_MHz": -0.01, "axial_b_MHz": {"HSE06": -0.04, "DD-PBE0": -0.04, "r²SCAN": -0.04, "PBEsol": -0.04}, "principal_values_in_HSE06_MHz": [-0.06, 0.05, 0.05], "quadrupole_coupling_eQVzz/h_MHz": {"HSE06": 24.5, "DD-PBE0": 24.5, "r²SCAN": 24.5, "PBEsol": 23.6}, "η_in_HSE06": 0.74}, {"nucleus": "¹⁷O", "count": 1, "role": "the one with the most spin in HSE06", "place_Å": "-2.19 2.55 -0.76", "neighbours": "1 Si at 1.83 Å and 2 Hf at 2.47 to 2.58 Å", "spin_on_each_atom": {"HSE06": 0.748, "DD-PBE0": 0.729, "r²SCAN": 0.685, "PBEsol": 0.589}, "spin_in_its_sphere_in_HSE06": {"s": 0.012, "p": 0.617}, "isotropic_a_MHz": {"HSE06": -51.6, "DD-PBE0": -47.6, "r²SCAN": -91.2, "PBEsol": -29.2}, "core's_part_of_a_in_HSE06_MHz": 99.2, "axial_b_MHz": {"HSE06": -115, "DD-PBE0": -113, "r²SCAN": -107, "PBEsol": -89.6}, "principal_values_in_HSE06_MHz": [-283, 64.1, 63.6], "axis_of_b_in_HSE06": "0.92 0.38 0.07", "quadrupole_coupling_eQVzz/h_MHz": {"HSE06": -11.5, "DD-PBE0": -11.2, "r²SCAN": -10.2, "PBEsol": -8.03}, "η_in_HSE06": 0.68}, {"nucleus": "¹⁷O", "count": 1, "place_Å": "0.07 2.29 -0.70", "from_the_nearest_atom_with_the_most_spin_Å": 2.27, "neighbours": "1 Si at 1.86 Å and 2 Hf at 2.08 to 2.21 Å", "spin_on_each_atom": {"HSE06": 0.211, "DD-PBE0": 0.222, "r²SCAN": 0.237, "PBEsol": 0.261}, "spin_in_its_sphere_in_HSE06": {"s": 0.007, "p": 0.185}, "isotropic_a_MHz": {"HSE06": -42.2, "DD-PBE0": -40.2, "r²SCAN": -51.4, "PBEsol": -30.2}, "core's_part_of_a_in_HSE06_MHz": 30.5, "axial_b_MHz": {"HSE06": -36.0, "DD-PBE0": -37.5, "r²SCAN": -39.6, "PBEsol": -41.5}, "principal_values_in_HSE06_MHz": [-114, -6.49, -5.9], "axis_of_b_in_HSE06": "0.93 -0.33 0.16", "quadrupole_coupling_eQVzz/h_MHz": {"HSE06": -2.81, "DD-PBE0": -2.86, "r²SCAN": -2.88, "PBEsol": -2.99}, "η_in_HSE06": 0.54}, {"nucleus": "¹⁷O", "count": 1, "place_Å": "-4.96 2.29 -0.88", "from_the_nearest_atom_with_the_most_spin_Å": 2.79, "neighbours": "3 Hf at 2.00 to 2.23 Å", "spin_on_each_atom": {"HSE06": 0.033, "DD-PBE0": 0.035, "r²SCAN": 0.043, "PBEsol": 0.054}, "spin_in_its_sphere_in_HSE06": {"s": 0.001, "p": 0.03}, "isotropic_a_MHz": {"HSE06": -6.86, "DD-PBE0": -6.52, "r²SCAN": -9.04, "PBEsol": -4.84}, "core's_part_of_a_in_HSE06_MHz": 4.97, "axial_b_MHz": {"HSE06": -6.09, "DD-PBE0": -6.34, "r²SCAN": -7.58, "PBEsol": -8.74}, "principal_values_in_HSE06_MHz": [-19.0, -0.84, -0.71], "axis_of_b_in_HSE06": "0.99 -0.13 0.07", "quadrupole_coupling_eQVzz/h_MHz": {"HSE06": 1.85, "DD-PBE0": 1.82, "r²SCAN": 1.72, "PBEsol": 1.66}, "η_in_HSE06": 0.46}, {"nucleus": "¹⁷⁷Hf", "count": 1, "place_Å": "1.08 4.01 -0.13", "from_the_nearest_atom_with_the_most_spin_Å": 3.64, "neighbours": "7 O at 2.08 to 2.25 Å", "spin_on_each_atom": {"HSE06": -0.001, "DD-PBE0": -0.001, "r²SCAN": -0.001, "PBEsol": -0.001}, "spin_in_its_sphere_in_HSE06": {"d": -0.001}, "isotropic_a_MHz": {"HSE06": -6.87, "DD-PBE0": -7.0, "r²SCAN": -8.5, "PBEsol": -8.31}, "axial_b_MHz": {"HSE06": 0.19, "DD-PBE0": 0.2, "r²SCAN": 0.18, "PBEsol": 0.15}, "principal_values_in_HSE06_MHz": [-7.2, -6.92, -6.48], "axis_of_b_in_HSE06": "-0.52 0.85 -0.03"}, {"nucleus": "¹⁷⁷Hf", "count": 1, "place_Å": "-4.23 3.97 -0.07", "from_the_nearest_atom_with_the_most_spin_Å": 2.58, "neighbours": "7 O at 2.00 to 2.58 Å", "spin_on_each_atom": {"HSE06": -0.004, "DD-PBE0": -0.003, "r²SCAN": -0.004, "PBEsol": -0.003}, "spin_in_its_sphere_in_HSE06": {"d": -0.004}, "isotropic_a_MHz": {"HSE06": -6.32, "DD-PBE0": -6.25, "r²SCAN": -6.75, "PBEsol": -5.99}, "axial_b_MHz": {"HSE06": 0.31, "DD-PBE0": 0.32, "r²SCAN": 0.3, "PBEsol": 0.34}, "principal_values_in_HSE06_MHz": [-6.73, -6.53, -5.7], "axis_of_b_in_HSE06": "0.86 -0.08 -0.50"}, {"nucleus": "¹⁷⁷Hf", "count": 1, "place_Å": "-1.84 3.99 -2.74", "from_the_nearest_atom_with_the_most_spin_Å": 2.47, "neighbours": "7 O at 2.00 to 2.47 Å", "spin_on_each_atom": {"HSE06": -0.005, "DD-PBE0": -0.004, "r²SCAN": -0.005, "PBEsol": -0.004}, "spin_in_its_sphere_in_HSE06": {"d": -0.004}, "isotropic_a_MHz": {"HSE06": -5.15, "DD-PBE0": -4.89, "r²SCAN": -5.08, "PBEsol": -4.48}, "axial_b_MHz": {"HSE06": -0.09, "DD-PBE0": -0.1, "r²SCAN": -0.08, "PBEsol": -0.14}, "principal_values_in_HSE06_MHz": [-5.32, -5.14, -4.98]}], "agreement_between_methods": {"about": "Each is against HSE06. The overlap is 1 − Σ|s − s′|/Σ(|s| + |s′|) over all atoms, and is 1 where their spins are the same. The counts and the mean are over the shells above that have a principal value of 5 MHz or more in HSE06, and the mean is of the changes' sizes, in the principal value whose axis lies nearest to that of HSE06's largest. DD-PBE0 has nearly HSE06's share of exact exchange in this host, so their agreement is little test.", "DD-PBE0": {"overlap_of_the_atoms'_spins": 0.98, "shells_with_the_same_sign_of_a": "7 of 7", "same_strongest_shell": true, "mean_change_in_the_largest_principal_value_percent": 2}, "r²SCAN": {"overlap_of_the_atoms'_spins": 0.94, "shells_with_the_same_sign_of_a": "7 of 7", "same_strongest_shell": true, "mean_change_in_the_largest_principal_value_percent": 12}, "PBEsol": {"overlap_of_the_atoms'_spins": 0.85, "shells_with_the_same_sign_of_a": "7 of 7", "same_strongest_shell": true, "mean_change_in_the_largest_principal_value_percent": 14}}, "host_crystal": {"space_group": "Pca2_1", "primitive_cell_Å": ["0.0000 5.0301 0.0000", "0.0000 0.0000 5.0588", "5.2461 0.0000 0.0000"], "supercell_matrix": [[-2, 1, -1], [1, -2, -1], [-1, -2, 1]], "nearest_image_Å": 12.4}, "run_times": ["a rough start in PBEsol or PBEsol+U, an HSE06 relaxation, and the couplings in HSE06 and then in the three other methods, in VASP (144 atoms): 5,235 s on 16 vCPUs (Intel Xeon)."]}